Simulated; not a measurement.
{"material": "P6₃/mmc Tm(10-10) on I4/m Nb₅Se₄(110)", "family": "joints between two conductors", "design": {"substrate": "Nb5Se4", "film": "Tm", "fit": 1}, "method": "One abrupt interface between two stoichiometric slabs in vacuum, at 0 K, with the film strained to the substrate. Indices are on the axes of each space group's standard setting. Each crystal was relaxed beforehand in r²SCAN+rVV10 in VASP. The learned potential PET-MAD ranked its faces and endings, and with D3 chose the arrangement, and but for magnetic metals and some other magnets set the film's thinning and inner displacements and each slab's far face, which DFT holds as they are. r²SCAN+rVV10 in our DFT code (PAW, 480 eV, dipole correction) relaxed up to 6 Å on each side of the interface, and the same atoms of each slab alone, for up to three pairs of endings. The values are those of the pair with the highest work of separation less the cost of its two cuts, which is the potential's less what the bare slabs gain in DFT.", "check_against_measurements": {"summary": "The works were compared with published values for 30 pairs. The 6 pairs of solid elements, whose values rest on estimated surface energies, were 0.27 J/m² off (root mean square), but the 24 of a metal on a carbide, nitride or boride, mostly measured as liquid drops and then raised by 28% (the median by which the solid metals' calculated surface energies exceed their liquids' measured surface tensions), were 1.3 J/m² too high on average, and their differences hardly beat predicting none (1.15 against 1.26 J/m²). The work functions of 41 faces, nearly all of elements, were 0.31 eV off, and 0.11 eV too low on average. Works between other compounds, and the distance, are unchecked. About a fifth of the library was added after this comparison: most of its magnets, ordered alloys and semimetals, every crystal of over 24 atoms, and those with Pr, Nd or a noble gas.", "properties": {"work of separation": {"bar": "missed, with an error in a change of 1.18 J/m², against a bar of 0.45 and 1.44 for predicting no change", "least_change_taken_as_resolved": "1.45 J/m²"}, "contact potential": {"bar": "missed, with an error in a change of 0.41 eV, against a bar of 0.30 and 0.82 for predicting no change", "least_change_taken_as_resolved": "0.45 eV"}}}, "known_limit": "Where our DFT code holds a lanthanide's 4f shell in the core, it uses pslibrary's PAW files with an added f projector. That projector was set by agreement with VASP, so a repeat in VASP isn't wholly independent.", "warnings": ["The 4f electrons of Tm are held in the core, as for a trivalent atom, by pslibrary's PAW files with an added f projector that was set by agreement with VASP.", "Nothing tests how far the two crystals would react in time, or whether this interface could be grown. Other faces, endings or oxygen contents can give very different values."], "caution": "Some of these results are doubtful; see the notes after them.", "substrate": {"formula": "Nb5Se4", "space_group": "I4/m", "lattice_lengths_A": [9.904, 9.904, 3.444], "face": "(110)", "cells_in_the_ending": 1, "outer_planes_before_relaxing": "NbSe, Se at 0.8 Å, Nb at 1.9 Å, Nb at 2.4 Å", "on_the_relaxed_bare_face": "each element's outermost atom lies at a depth of 0.0 Å for Se and 0.5 Å for Nb", "bare_work_function_eV": 3.78}, "film": {"formula": "Tm", "space_group": "P6_3/mmc", "lattice_lengths_A": [3.548, 3.548, 5.491], "face": "(10-10)", "cells_in_the_ending": 1, "outer_planes_before_relaxing": "Tm, Tm at 1.0 Å", "note": "The lattice lengths are the unstrained crystal's, and the bare levels the strained film's.", "bare_work_function_eV": 3.59}, "fit": "6 cells of Tm(10-10) on 5 of Nb₅Se₄(110), with [1-210] along [1-1-1], in 120.6 Å² and 138 atoms; the film is strained by +3.1% and +0.1% in the plane and −1.1% along its normal", "values": {"work_of_separation_J_per_m2": 2.05, "shortest_distance_across_A": 2.62, "contact_potential_eV": -0.19}, "standard_errors": {}, "definitions": {"work_of_separation_J_per_m2": "The energy to part the interface into two relaxed slabs, with the film still strained.", "shortest_distance_across_A": "The shortest distance between an atom of the substrate and one of the film.", "contact_potential_eV": "The film's work function less the substrate's, on the bare faces that join."}, "search": ["the learned potential PET-MAD, with D3's dispersion, relaxed 32 placings, and has a work of separation of 2.11 J/m² for this one", "Nb₅Se₄ ends, before relaxing and in one cell of its face, in NbSe, Se at 0.8 Å, Nb at 1.9 Å, Nb at 2.4 Å", "Tm ends, before relaxing and in one cell of its face, in Tm, Tm at 1.0 Å", "the potential has no spin, and was given Y in place of Tm"], "other_endings": [], "bonding": "shortest distance across 2.62 Å (Tm–Se, the film's atom first); contacts within 1.17 times their covalent radii and 0.7 Å of both atoms' shortest: Tm–Se 16.6 per nm² at 2.62–3.56 Å, Tm–Nb 9.1 per nm² at 2.84–3.63 Å", "structure": {"cell_A": [[-1.722, 7.003, 0.0], [-15.499, -7.003, 0.0], [0.0, 0.0, 38.4]], "symbols": "Se Nb Se Nb Nb Nb Se Nb Se Se Nb Se Nb Nb Nb Se Nb Se Se Nb Se Nb Nb Nb Se Nb Se Se Nb Se Nb Nb Nb Se Nb Se Se Nb Se Nb Nb Nb Se Nb Se Se Nb Se Nb Nb Nb Se Nb Se Se Nb Se Nb Nb Nb Se Nb Se Se Nb Se Nb Nb Nb Se Nb Se Se Nb Se Nb Nb Nb Se Nb Se Se Nb Se Nb Nb Nb Se Nb Se Tm Tm Tm Tm Tm Tm Tm Tm Tm Tm Tm Tm Tm Tm Tm Tm Tm Tm Tm Tm Tm Tm Tm Tm Tm Tm Tm Tm Tm Tm Tm Tm Tm Tm Tm Tm Tm Tm Tm Tm Tm Tm Tm Tm Tm Tm Tm Tm", "substrate_atoms": 90, "positions_from_the_learned_potential_A": [[-8.61, -1.49, 7.17], [-10.33, 0.49, 7.6], [-10.33, -4.56, 7.87], [-10.33, -2.3, 9.11], [-12.05, -0.06, 9.58], [-10.33, 2.24, 9.96], [-8.61, -2.41, 11.16], [-10.33, -0.48, 11.78], [-12.06, 1.57, 11.91], [-10.33, -1.57, 14.15], [-12.06, 0.48, 14.28], [-10.36, 2.4, 14.92], [-8.63, -2.23, 16.03], [-13.75, 0.02, 16.52], [-12.02, 2.32, 17.03], [-10.25, -2.77, 18.96], [-8.75, -0.64, 18.51], [-10.23, 1.53, 18.93], [-5.17, -1.49, 7.17], [-6.89, 0.49, 7.6], [-8.61, 2.45, 7.87], [-6.89, -2.3, 9.11], [-8.61, -0.06, 9.58], [-6.89, 2.24, 9.96], [-6.89, 4.59, 11.16], [-6.89, -0.48, 11.78], [-8.61, 1.57, 11.91], [-6.89, -1.57, 14.15], [-8.61, 0.48, 14.28], [-6.9, 2.39, 14.86], [-5.12, -2.26, 16.02], [-10.36, 0.05, 16.42], [-8.58, 2.27, 16.95], [-6.83, -2.34, 18.0], [-5.17, -0.45, 18.9], [-6.94, 1.58, 18.96], [-3.44, 5.51, 7.17], [-3.44, 0.49, 7.6], [-5.16, 2.45, 7.87], [-5.17, 4.7, 9.11], [-5.17, -0.06, 9.58], [-3.44, 2.24, 9.96], [-3.44, 4.59, 11.16], [-3.44, -0.48, 11.78], [-5.17, 1.57, 11.91], [-5.17, 5.44, 14.15], [-5.17, 0.48, 14.28], [-3.45, 2.38, 14.96], [-3.49, 4.76, 16.03], [-6.85, 0.02, 16.48], [-5.26, 2.31, 16.95], [-5.16, 4.71, 18.12], [-1.65, -0.32, 18.65], [-3.51, 1.68, 18.74], [-15.5, -1.49, 7.17], [-15.5, -6.51, 7.6], [-1.72, 2.45, 7.87], [-1.72, 4.7, 9.11], [-1.72, -0.06, 9.58], [-15.5, -4.76, 9.96], [-15.5, -2.41, 11.16], [-1.72, 6.52, 11.78], [-1.72, 1.57, 11.91], [-1.72, 5.44, 14.15], [-1.72, 0.48, 14.28], [-15.47, -4.62, 14.95], [-15.46, -2.24, 16.07], [-3.47, 0.02, 16.51], [-1.66, 2.3, 16.99], [-1.77, 4.66, 18.12], [-15.78, -0.34, 18.67], [-15.61, -5.2, 19.14], [-12.06, -1.49, 7.17], [-13.78, 0.49, 7.6], [-13.78, -4.56, 7.87], [-13.78, -2.3, 9.11], [-15.5, -0.06, 9.58], [-12.05, -4.76, 9.96], [-12.06, -2.41, 11.16], [-13.78, -0.48, 11.78], [-13.78, -5.44, 11.91], [-13.78, -1.57, 14.15], [-15.5, 0.48, 14.28], [-12.06, -4.64, 15.02], [-12.06, -2.23, 16.08], [-15.5, -6.99, 16.44], [-13.81, -4.72, 17.08], [-13.79, -2.29, 18.24], [-11.72, -0.62, 18.7], [-13.64, 1.27, 18.93], [-6.8, 4.43, 31.23], [-8.23, -1.41, 30.13], [-6.37, 2.68, 28.14], [-7.8, -3.16, 27.08], [-6.81, 4.35, 25.02], [-8.28, -1.45, 23.96], [-6.32, 2.57, 21.83], [-7.61, -3.05, 20.57], [-16.84, -1.41, 31.23], [-2.78, -0.25, 30.13], [-16.41, -3.16, 28.14], [-4.07, 5.01, 27.08], [-16.77, -1.39, 24.87], [-2.73, -0.37, 24.1], [-1.08, 4.06, 21.29], [-4.43, 4.95, 20.89], [-11.39, -0.24, 31.23], [-14.55, 0.92, 30.13], [-10.96, -1.99, 28.14], [-14.12, -0.83, 27.08], [-11.43, -0.2, 24.82], [-14.53, 1.02, 23.83], [-10.87, -1.9, 21.74], [-14.0, -0.76, 21.01], [-5.94, 0.92, 31.23], [-9.09, 2.09, 30.13], [-5.51, -0.82, 28.14], [-8.66, 0.34, 27.08], [-5.95, 0.91, 24.95], [-9.14, 2.17, 23.83], [-5.54, -0.92, 22.11], [-8.56, 0.46, 21.13], [-15.98, -4.91, 31.23], [-3.64, 3.26, 30.13], [-15.55, -6.66, 28.14], [-3.21, 1.51, 27.08], [-16.0, -4.92, 24.83], [-3.62, 3.31, 23.93], [-15.57, -6.66, 21.72], [-3.22, 1.24, 21.35], [-10.53, -3.75, 31.23], [-13.69, -2.58, 30.13], [-11.82, 1.51, 28.14], [-13.26, -4.33, 27.08], [-10.56, -3.7, 24.9], [-13.73, -2.61, 23.79], [-11.84, 1.66, 21.48], [-13.39, -4.14, 20.59]], "relaxed_positions_A": [[-8.61, -1.49, 7.17], [-10.33, 0.49, 7.6], [-10.33, -4.56, 7.87], [-10.33, -2.3, 9.11], [-12.05, -0.06, 9.58], [-10.33, 2.24, 9.96], [-8.61, -2.41, 11.16], [-10.33, -0.48, 11.78], [-12.06, 1.57, 11.91], [-10.33, -1.57, 14.15], [-12.06, 0.48, 14.28], [-10.36, 2.41, 14.93], [-8.67, -2.24, 16.05], [-13.76, 0.03, 16.54], [-12.01, 2.36, 17.03], [-10.29, -2.84, 19.12], [-8.84, -0.68, 18.54], [-10.26, 1.53, 18.98], [-5.17, -1.49, 7.17], [-6.89, 0.49, 7.6], [-8.61, 2.45, 7.87], [-6.89, -2.3, 9.11], [-8.61, -0.06, 9.58], [-6.89, 2.24, 9.96], [-6.89, 4.59, 11.16], [-6.89, -0.48, 11.78], [-8.61, 1.57, 11.91], [-6.89, -1.57, 14.15], [-8.61, 0.48, 14.28], [-6.89, 2.42, 14.89], [-5.13, -2.25, 16.05], [-10.35, 0.05, 16.47], [-8.58, 2.27, 16.94], [-6.86, -2.36, 18.06], [-5.22, -0.48, 18.92], [-6.96, 1.55, 18.98], [-3.44, 5.51, 7.17], [-3.44, 0.49, 7.6], [-5.16, 2.45, 7.87], [-5.17, 4.7, 9.11], [-5.17, -0.06, 9.58], [-3.44, 2.24, 9.96], [-3.44, 4.59, 11.16], [-3.44, -0.48, 11.78], [-5.17, 1.57, 11.91], [-5.17, 5.44, 14.15], [-5.17, 0.48, 14.28], [-3.43, 2.37, 15.06], [-3.5, 4.79, 16.04], [-6.88, 0.02, 16.52], [-5.3, 2.29, 17.0], [-5.15, 4.7, 18.2], [-1.55, -0.34, 18.66], [-3.49, 1.6, 18.77], [-15.5, -1.49, 7.17], [-15.5, -6.51, 7.6], [-1.72, 2.45, 7.87], [-1.72, 4.7, 9.11], [-1.72, -0.06, 9.58], [-15.5, -4.76, 9.96], [-15.5, -2.41, 11.16], [-1.72, 6.52, 11.78], [-1.72, 1.57, 11.91], [-1.72, 5.44, 14.15], [-1.72, 0.48, 14.28], [-15.46, -4.58, 14.96], [-15.45, -2.22, 16.1], [-3.47, 0.02, 16.56], [-1.58, 2.25, 17.04], [-1.75, 4.59, 18.13], [-15.8, -0.38, 18.68], [-15.58, -5.2, 19.28], [-12.06, -1.49, 7.17], [-13.78, 0.49, 7.6], [-13.78, -4.56, 7.87], [-13.78, -2.3, 9.11], [-15.5, -0.06, 9.58], [-12.05, -4.76, 9.96], [-12.06, -2.41, 11.16], [-13.78, -0.48, 11.78], [-13.78, -5.44, 11.91], [-13.78, -1.57, 14.15], [-15.5, 0.48, 14.28], [-12.06, -4.62, 15.04], [-12.02, -2.21, 16.12], [-15.49, -6.98, 16.44], [-13.83, -4.74, 17.08], [-13.79, -2.28, 18.26], [-11.7, -0.65, 18.77], [-13.67, 1.23, 18.98], [-6.8, 4.49, 30.96], [-8.24, -1.35, 29.85], [-6.38, 2.74, 27.87], [-7.81, -3.1, 26.8], [-6.8, 4.44, 24.82], [-8.28, -1.4, 23.87], [-6.34, 2.68, 21.75], [-7.7, -2.98, 20.65], [-16.85, -1.35, 30.96], [-2.79, -0.18, 29.85], [-16.42, -3.09, 27.87], [-4.08, 5.07, 26.8], [-16.77, -1.34, 24.75], [-2.67, -0.3, 23.99], [-1.0, 4.01, 21.56], [-4.32, 5.09, 20.98], [-11.4, -0.18, 30.96], [-14.55, 0.98, 29.85], [-10.97, -1.93, 27.87], [-14.12, -0.76, 26.8], [-11.43, -0.13, 24.69], [-14.54, 1.09, 23.76], [-10.9, -1.85, 21.75], [-14.02, -0.73, 21.05], [-5.94, 0.99, 30.96], [-9.1, 2.15, 29.85], [-5.51, -0.76, 27.87], [-8.67, 0.4, 26.8], [-5.92, 0.99, 24.76], [-9.13, 2.23, 23.77], [-5.54, -0.84, 22.04], [-8.59, 0.49, 21.11], [-15.99, -4.85, 30.96], [-3.65, 3.32, 29.85], [-15.56, -6.6, 27.87], [-3.22, 1.57, 26.8], [-16.0, -4.83, 24.69], [-3.62, 3.38, 23.83], [-15.52, -6.64, 21.77], [-3.24, 1.3, 21.36], [-10.54, -3.68, 30.96], [-13.69, -2.52, 29.85], [-11.83, 1.57, 27.87], [-13.26, -4.26, 26.8], [-10.57, -3.66, 24.74], [-13.73, -2.54, 23.74], [-11.83, 1.66, 21.54], [-13.36, -4.07, 20.62]], "largest_force_eV_per_A": 0.05}, "notes_on_the_results": {"warnings": ["The crystals have begun to react or mix, and the values include that. These atoms have lost at least half of their shortest bonds to their own crystal, and are bonded to the other: 1 Se of Nb₅Se₄ (from Nb to Tm)."]}, "run_times": ["structure search with the learned potential PET-MAD and D3 (138 atoms): 165 s on 16 vCPUs (AMD EPYC).", "r²SCAN+rVV10 relaxation of a slab in our DFT code, 3 runs (48 to 138 atoms): 84 to 1,153 s each on 16 vCPUs (Intel Xeon).", "r²SCAN+rVV10 single point of a slab in our DFT code, 3 runs (48 to 138 atoms): 43 to 999 s each on 16 vCPUs (Intel Xeon)."]}